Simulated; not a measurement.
{"series": "the Si 2p line of Si that is bonded to four O at an interface, from that of the Si₀.₅Ge₀.₅ there, by the stack", "what_changes": "the stack, and the atom's own place and strain", "about": "These values are gathered from the members' own records, and the series may have further members that aren't given here. A pair of members is compared in the methods that have both. The methods disagree on it if two put it in opposite orders, each by more than any stated margin, and it's otherwise too close to tell if one is within that margin. Signs are counted likewise. A percentage is null where the mean size is within the margin. Agreement between methods doesn't show that they're right.", "quantities": [{"quantity": "its shift, in eV", "methods_and_checks": ["XPS binding energies by ΔSCF in VASP 6.6.1, with plane waves to 420 eV and PAW potentials, in the screened hybrid HSE06, the meta-GGA r²SCAN and the GGA PBEsol, each self-consistent. A binding energy is the total energy with one core electron taken from one atom, less the ground state's, with the atoms held. The valence electrons relax about the hole. The hole is spherical and has no spin, and the other core electrons are frozen, so there are no multiplets, spin–orbit splittings, satellites or widths. The structures were relaxed beforehand in our DFT code's HSE06. The runs have the one k-point (¼, ¼, ¼). The electron leaves the cell, and the hole's periodic images are removed by this study's own solution of Komsa and Pasquarello's model, with the layers' calculated optical permittivities. That leaves a lone hole at its nearest interface, with the thick layer on each side going on for ever, and with any layer of under 8.5 Å between them as it is. No layer has free carriers. Each binding energy is calculated as a difference from the same line in a gas, and put on an absolute scale by the measured Si 2p at 107.3 eV in SiH₄ (as given in Ozaki, arXiv:1607.05544, 2016). A shift uses no measured value. The valence edge of Si₀.₅Ge₀.₅ is its bulk's, at the layer's middle in the clean stack, in each functional's own bands, and a crystal's includes spin–orbit coupling. Its distance from this cell's last filled level is our DFT code's, with r²SCAN's for PBEsol. A measurement from the Fermi level is higher by that level's height over the edge. Against measurements, this study's HSE06 values (r²SCAN's at metals) were off on average by 0.32 eV (28.4%) in 55 shifts of atoms at interfaces or defects (with the right sign in 50 of the 51 of 0.3 eV or more), 0.33 eV (12.1%) in 16 shifts between layers (with the right sign in 16 of the 16 of 0.3 eV or more) and 0.42 eV (42% of a typical shift of 1 eV) in 38 lines counted from another element's or from a metal's Fermi level. Our marks are 25% with nine right signs in ten for each of the first two groups, and 0.5 eV for the third. By those, the first misses. Without GeO₂'s values, whose miss led us to change Ge's PAW file, the first group was 0.29 eV (26.6%) off, and the first misses. 49 more measured values have no calculated one. A measured peak's assignment to a bonding is itself often inferred, and some were measured on another shell, as Ga's and Ge's 3d. Of the shifts in the first two groups, Si's 36 were 0.20 eV (10.8%) off. As a test of the frozen core, HSE06's shifts between gas molecules were set against all-electron ΔSCF in PySCF: Si 2p was, on average over 5 shifts, 0.26 eV (12%) too large. Each value is one atom's, in one small model, and atoms of one bonding differ by a few tenths of an eV in a glass. The core is frozen but for the hole."], "members": [{"member": "Si126 in a stack of SiO₂ on relaxed Si₀.₅Ge₀.₅(001), 1.4 Å into the amorphous SiO₂ from interface 2", "HSE06": 3.43, "r²SCAN": 3.52, "PBEsol": 3.14}, {"member": "Si131 in a stack of SiO₂ on strained Si₀.₅Ge₀.₅(001), 1.2 Å into the amorphous SiO₂ from interface 1", "note": "The disorder of so small a cell leaves a built-in field of about 0.5 V/nm in the film, in HSE06, which shifts its levels with depth.", "HSE06": 3.75, "r²SCAN": 3.85, "PBEsol": 3.45}, {"member": "Si254 in a stack of HfO₂/SiO₂ on Si₀.₅Ge₀.₅(001), 2.5 Å into the amorphous SiO₂ from interface 2", "HSE06": 3.55, "r²SCAN": 3.64, "PBEsol": 3.27}, {"member": "Si257 in a stack of HfO₂/SiO₂ on Si₀.₅Ge₀.₅(001), 2.4 Å into the amorphous SiO₂ from interface 4", "HSE06": 3.83, "r²SCAN": 3.91, "PBEsol": 3.5}, {"member": "Si275 in a stack of HfO₂/SiO₂ on Si₀.₅Ge₀.₅(001), 1.9 Å into the amorphous SiO₂ from interface 1", "HSE06": 3.65, "r²SCAN": 3.75, "PBEsol": 3.35}], "agreement": {"margin": 0.1, "all methods": {"on_each_member's_sign": {"agree": 5, "disagree": 0}, "on_each_pair's_order": {"agree": 7, "disagree": 0, "too_close_to_tell": 3}}, "r²SCAN against HSE06": {"on_each_member's_sign": {"agree": 5, "disagree": 0}, "on_each_pair's_order": {"agree": 7, "disagree": 0, "too_close_to_tell": 3}, "mean_difference": 0.092, "mean_absolute_difference_as_percent_of_the_mean_size": 2.5, "mean_absolute_difference_in_changes_between_members_as_percent_of_their_mean_size": 5.0}, "PBEsol against HSE06": {"on_each_member's_sign": {"agree": 5, "disagree": 0}, "on_each_pair's_order": {"agree": 7, "disagree": 0, "too_close_to_tell": 3}, "mean_difference": -0.3, "mean_absolute_difference_as_percent_of_the_mean_size": 8.2, "mean_absolute_difference_in_changes_between_members_as_percent_of_their_mean_size": 11.0}}}]}